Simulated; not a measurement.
{"material": "amorphous As₅₀Te₅₀", "nominal_atomic_percent": {"As": 50.0, "Te": 50.0}, "how_its_cells_were_made": "A learned potential (a NEP) cooled 6 melts of about 100 atoms (starting temperature 1200 K) at 0.7 K/ps, under 0.3 GPa, and another, PET-MAD, annealed them. VASP, in r²SCAN+rVV10 without spin, then relaxed each glass's atoms and volume at 0 K. The melts were cooled under a load, which was chosen to bring six trial glasses near their measured densities. So fast a quench leaves more disorder than a real glass has, and the composition may really crystallise or unmix.", "cell": "Number 1 of 6. One cell's values scatter about the glass's.", "atoms_in_the_cell": {"As": 50, "Te": 50}, "structure": {"method": "A learned potential's quench, last relaxed in r²SCAN+rVV10 by our DFT code.", "cubic_cell_side_angstrom": 14.561, "positions_angstrom": {"As": [[0.22, 12.15, 11.53], [12.75, 4.08, 4.95], [13.82, 0.47, 4.43], [5.12, 6.04, 3.17], [0.35, 3.77, 3.74], [1.16, 13.99, 12.99], [12.28, 6.38, 3.35], [7.17, 7.46, 2.98], [9.82, 0.77, 11.39], [3.98, 8.6, 4.45], [5.87, 1.23, 4.72], [8.36, 2.77, 13.71], [11.9, 14.39, 14.27], [10.93, 10.43, 14.24], [2.53, 7.1, 7.39], [5.73, 7.81, 11.87], [6.84, 10.77, 10.16], [13.84, 5.41, 6.8], [11.05, 10.97, 6.0], [8.08, 7.02, 5.28], [2.1, 10.68, 12.24], [13.76, 1.34, 7.57], [2.97, 8.88, 1.58], [0.16, 12.38, 6.59], [13.4, 7.42, 5.41], [7.35, 10.6, 13.73], [0.94, 7.24, 4.08], [3.08, 12.44, 13.68], [7.06, 8.29, 9.81], [4.75, 8.04, 6.77], [14.33, 6.6, 10.9], [3.58, 2.04, 4.02], [6.63, 1.92, 12.09], [12.07, 1.79, 5.6], [5.43, 10.27, 12.16], [2.6, 0.33, 11.17], [12.97, 4.9, 12.17], [5.52, 0.34, 13.65], [7.19, 4.65, 0.26], [3.33, 0.42, 2.15], [6.11, 9.63, 3.68], [8.36, 13.71, 12.59], [10.68, 13.33, 5.35], [11.74, 13.88, 11.87], [13.58, 11.37, 4.57], [12.36, 13.27, 3.48], [3.69, 5.72, 9.08], [5.0, 13.64, 5.64], [14.51, 5.77, 2.3], [4.48, 13.47, 11.92]], "Te": [[12.04, 5.94, 8.7], [5.1, 4.02, 12.11], [8.73, 10.74, 7.15], [2.1, 2.74, 7.51], [5.2, 11.04, 8.18], [9.17, 4.74, 12.17], [9.55, 11.39, 12.05], [12.39, 8.88, 2.29], [9.47, 11.6, 1.88], [12.82, 13.48, 8.03], [4.83, 2.45, 7.86], [0.24, 10.03, 7.81], [9.4, 14.16, 9.06], [2.55, 0.0, 5.39], [1.23, 11.25, 3.09], [5.23, 13.93, 8.25], [10.59, 8.51, 8.16], [9.63, 3.86, 7.58], [3.38, 7.96, 10.47], [2.84, 10.81, 5.34], [13.01, 12.01, 0.02], [5.97, 3.68, 2.42], [13.64, 1.21, 11.68], [12.84, 8.58, 12.13], [6.06, 5.79, 6.42], [12.57, 2.61, 9.52], [10.21, 9.43, 3.98], [8.25, 8.16, 13.8], [9.4, 8.11, 11.04], [3.91, 6.53, 0.85], [2.33, 5.39, 5.39], [1.71, 4.2, 9.97], [10.14, 1.58, 3.23], [9.39, 5.39, 1.62], [9.2, 4.64, 4.79], [11.37, 3.36, 1.54], [14.23, 1.73, 2.17], [5.1, 10.52, 1.35], [5.92, 14.41, 2.44], [12.21, 6.62, 14.05], [8.31, 13.01, 4.25], [2.0, 12.8, 9.65], [8.01, 1.5, 7.61], [7.07, 4.74, 10.28], [9.3, 14.16, 0.47], [0.38, 3.78, 13.52], [1.03, 9.34, 14.34], [3.41, 1.73, 14.34], [12.58, 10.24, 9.42], [1.85, 6.05, 12.6]]}}, "density": {"method": "The volume that VASP's r²SCAN+rVV10 gave after the learned potential's quench.", "known_error": "It was about 4% under the measured density in 32 chalcogenide glasses and films.", "g_per_cm3": 5.45}, "thermal_conductivity": {"method": "Calculated by the harmonic theory of Allen and Feldman, in r²SCAN+rVV10 without spin, by our plane-wave PAW DFT code. That relaxed the cell's atoms again at its volume, to 0.003 eV/Å, and found its force constants by perturbation theory, at 300 eV and Γ. They were interpolated to 4×4×4 wavevectors. The long-ranged forces of the Born charges are left out in this cell, where the filled and empty levels at that k-point, which may be a defect's, lie within 0.5 eV, and the levels there are smeared by 0.05 eV. A mode's diffusivity sums its couplings to the others by the heat flux, and we gave that sum's delta function a Gaussian's standard deviation of 0.32 meV, which is four spacings of the lower half of the modes. The modes have Bose–Einstein statistics, and the structure is frozen at every temperature. Anharmonicity, the long free paths of sound waves, any electrons' heat and a film's interfaces are left out.", "known_error": "It usually reads low, and it failed its check on changes. For about 35 chalcogenide glasses and films at room temperature, it gave a median of about 0.75 of the measured value, and 0.6 to 1.15 for eight in ten. Most bulk selenides read about 0.7, as did Ge₂Sb₂Te₅, the best-measured film, while one laboratory's films and two Te-rich glasses mostly read high. It followed the changes among bulk Ge–Ga–Se glasses, but among like tellurides it did worse than assuming none. Other temperatures are unchecked, and many such glasses soften or crystallise below 600 K.", "at_300_k_w_per_m_k": 0.14, "along_x_y_and_z_at_300_k_w_per_m_k": [0.137, 0.144, 0.138], "by_temperature_w_per_m_k": {"100 K": 0.132, "150 K": 0.137, "200 K": 0.138, "250 K": 0.139, "300 K": 0.14, "400 K": 0.14, "500 K": 0.141, "600 K": 0.141}}, "run_times": ["r²SCAN+rVV10 relaxation, perturbation theory and Allen–Feldman sums in our DFT code (100 atoms): 1,105 s on 16 vCPUs (AMD EPYC)."]}